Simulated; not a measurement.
{"formula": "CdInAsS", "space_group": "R3m", "property": "phonon spectrum", "method": {"name": "harmonic phonons by finite displacements in r²SCAN+rVV10", "program": "The DFT code for the forces and phonopy 4.13 for the dynamical matrices, with our own scripts for the force constants, their interpolation and the sums", "known_error": "In our tests of r²SCAN on insulators without moments, the highest optical frequency at Γ, without any longitudinal shift, was typically 1.3% from the measured one (91 crystals) and the entropy at 298 K 1.2% (62), with nine in ten within about 6 and 4%, but one soft polar mode was 30% too low. Those tests had phonopy's usual interpolation, and not this one, which hasn't been tested against measurement. It's least sure for the softest sound waves, which it can make too stiff or too soft, and so for the displacements, above all in layers, chains or molecules."}, "notes": ["The force constants are from frozen waves at 4 distinct wavevectors, on a superlattice that is at least 8 Å across.", "The LO–TO splitting is from Born charges and ε∞ found by perturbation theory with r²SCAN.", "The optical frequencies at Γ are without the shift of the longitudinal modes.", "On a superlattice under 10 Å across the displacements may be off by 5% or more, since it has few of the long waves on which they rest.", "The sums over the modes are given whether or not the crystal survives to each temperature, and leave out anharmonicity and thermal expansion.", "An instability between the calculated wavevectors could be missed, as could a weak one to a uniform strain.", "The Debye temperature is that of a Debye spectrum with the same mean frequency, and can lie far from the usual one, which rests on the sound waves.", "Wavevectors q are in the reciprocal axes of the conventional cell."], "caution": "The crystal's structure or ground state is in some doubt; see the notes after the results.", "values": {"has_imaginary_modes": false, "highest_frequency_cm-1": 314, "optical_frequencies_at_gamma_cm-1": [41, 41, 142, 204, 215, 215, 230, 230, 278], "highest_longitudinal_frequency_at_gamma_cm-1": 314, "frequencies_at_zone_boundary_cm-1": {"q = (0, 0, 3/2)": [31, 31, 38, 38, 92, 107, 217, 217, 220, 230, 230, 314], "q = (0, 1/2, 1)": [40, 42, 51, 52, 135, 164, 209, 222, 228, 237, 259, 278], "q = (1/2, 0, 1/2)": [46, 54, 66, 73, 123, 148, 210, 221, 229, 238, 267, 288]}, "dispersion_cm-1": {"(ζ, 0, 0)": {"ζ = 0": [0, 0, 0, 41, 41, 142, 205, 215, 226, 230, 257, 278], "ζ = 3/8*": [41, 52, 53, 77, 115, 149, 206, 226, 228, 235, 263, 284], "ζ = 3/4*": [39, 43, 47, 77, 100, 126, 207, 224, 231, 232, 251, 289], "ζ = 9/8*": [26, 44, 44, 52, 75, 123, 209, 219, 228, 230, 238, 302], "ζ = 3/2": [40, 42, 51, 52, 135, 164, 209, 222, 228, 237, 259, 278]}, "(ζ, ζ, 0)": {"ζ = 0": [0, 0, 0, 41, 41, 142, 205, 215, 226, 230, 257, 278], "ζ = 1/6*": [33, 56, 59, 78, 93, 141, 204, 228, 230, 233, 257, 282], "ζ = 1/4*": [42, 63, 79, 80, 114, 147, 206, 219, 235, 241, 259, 284], "ζ = 1/3*": [47, 53, 85, 90, 122, 149, 209, 211, 237, 247, 255, 283], "ζ = 1/2": [40, 42, 51, 52, 135, 164, 209, 222, 228, 237, 259, 278]}, "(0, 0, ζ)": {"ζ = 0": [0, 0, 0, 41, 41, 144, 215, 215, 217, 230, 230, 314], "ζ = 3/8*": [11, 11, 27, 41, 41, 141, 216, 216, 218, 230, 230, 314], "ζ = 3/4*": [20, 20, 40, 40, 53, 132, 216, 216, 219, 230, 230, 314], "ζ = 9/8*": [28, 28, 39, 39, 77, 119, 217, 217, 220, 230, 230, 314], "ζ = 3/2": [31, 31, 38, 38, 92, 107, 217, 217, 220, 230, 230, 314]}}, "density_of_states": {"bin_width_cm-1": 20, "percent_of_modes": [0, 5, 18, 10, 3, 3, 6, 5, 0, 0, 11, 21, 8, 2, 7, 0]}, "mean_frequency_cm-1": 159, "mean_frequency_by_element_cm-1": {"Cd": 96, "In": 127, "As": 177, "S": 236}, "debye_temperature_of_the_mean_frequency_K": 305, "widest_gap_cm-1": 40, "branch_groups": [{"branches": 6, "range_cm-1": [0, 164], "kinetic_energy_percent": {"Cd": 44, "In": 36, "As": 15}}, {"branches": 5, "range_cm-1": [204, 267], "kinetic_energy_percent": {"As": 42, "S": 37, "In": 15}}, {"branches": 1, "range_cm-1": [278, 314], "kinetic_energy_percent": {"S": 85, "In": 12}}], "zero_point_energy_meV_per_atom": 29.5, "vibrational_free_energy_meV_per_atom": {"50 K": 28, "100 K": 23, "200 K": 0, "298 K": -34, "600 K": -181, "1000 K": -436}, "vibrational_entropy_J_per_K_mol_atoms": {"50 K": 6.5, "100 K": 15.1, "200 K": 28.5, "298 K": 37.6, "600 K": 54.5, "1000 K": 67.1}, "isochoric_heat_capacity_J_per_K_mol_atoms": {"50 K": 9.0, "100 K": 16.1, "200 K": 21.9, "298 K": 23.5, "600 K": 24.6, "1000 K": 24.8}, "isochoric_specific_heat_at_298_K_J_per_g_K": 0.281, "mean_on_site_force_constant_N_per_m": {"Cd": 84, "In": 149, "As": 162, "S": 113}, "rms_displacement_along_one_axis_at_298_K_Å": {"Cd": 0.134, "In": 0.122, "As": 0.116, "S": 0.116}, "rms_displacement_along_one_axis_at_0_K_Å": {"Cd": 0.047, "In": 0.043, "As": 0.044, "S": 0.054}, "rms_displacement_by_axis_at_298_K_Å": {"Cd": {"c": 0.132, "perpendicular to c": 0.134}, "In": {"c": 0.126, "perpendicular to c": 0.12}, "As": {"c": 0.119, "perpendicular to c": 0.115}, "S": {"c": 0.115, "perpendicular to c": 0.117}}}, "structure": {"cell": {"a": 4.232, "c": 20.628}, "sites": [["Cd", "3a", 0, 0, 0], ["In", "3a", 0, 0, 0.4981], ["As", "3a", 0, 0, 0.8733], ["S", "3a", 0, 0, 0.3753]], "relaxed_in": "r²SCAN+rVV10", "starting_structure": "a calculated one, made by putting other elements into a structure from the Materials Project or the Crystallography Open Database and relaxing it with the learned potential PET-OMat"}, "ground_state": {"method": "r²SCAN+rVV10", "program": "dft", "energy_above_hull_meV_per_atom": 20, "magnetic_order": "none"}, "notes_on_the_results": {"notes": ["For the interpolation, each force constant, apart from the dipoles' part, which is summed by Ewald's method, is shared among its pair's periodic images, with weights that fall as the seventh power of their distance, and the shares are then adjusted to meet Born and Huang's conditions of rotational invariance and zero stress. That leaves the modes at the superlattice's own wavevectors as they were calculated.", "The zone's boundary is listed only where a wave doubles the cell. The softest mode there has 53% of its kinetic energy on In, 31% on As and 12% on Cd, and moves the atoms mostly perpendicular to c.", "The dispersion's lines are in the reciprocal axes of the conventional cell, and run from Γ up to the wave that doubles the primitive cell. A point with * is interpolated, which is least sure for the lowest branches, and can make a real mode imaginary, or an imaginary one real. At ζ = 0 the longitudinal modes have their shift for that direction. On a superlattice under 10 Å across, a low mode with * can be off by half or more, as one was in our test of HfVGe.", "The remaining notes are on the crystal's structure and ground state.", "At its size, the gap in r²SCAN+rVV10 is typically 20 to 40% too narrow, by our tests, and can be under half the real one."]}, "run_times": {"this_property": ["r²SCAN+rVV10 single point, 9 runs (4 atoms, 512 k-points): 16 to 35 s each on 4 vCPUs (AMD EPYC), summing to 4.6 min.", "r²SCAN+rVV10 single point, 20 runs (8 atoms, 256 k-points): 13 to 30 s each on 16 vCPUs (AMD EPYC), summing to 6.0 min.", "r²SCAN DFPT permittivity and Born charges with their ground state (4 atoms, 392 k-points, further k-points of its own for the field's response): 1.8 min on 4 vCPUs (Intel Xeon 6975P-C).", "phonopy, phonon spectrum and thermal properties from given force constants (4 atoms): 2 s on 4 vCPUs (Intel Xeon).", "phonopy, phonon spectrum and thermal properties from given force constants (4 atoms): 4 s on 1 vCPU (Intel Xeon).", "phonopy, phonon density of states from given force constants (4 atoms): 1 s on 1 vCPU (Intel Xeon).", "phonopy, phonon dispersion from given force constants (4 atoms): 1 s on 1 vCPU (Intel Xeon).", "Together these used 2.0 vCPU-hours."]}}